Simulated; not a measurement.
{"formula": "MoSe2", "space_group": "P6_3/mmc", "property": "a dopant's or impurity's charge states, levels and formation energy", "of": {"defect": "Sn on Mo's site"}, "series": ["Guests on Mo's site in MoSe2 (P6_3/mmc)", "Sn on Mo's site in different crystals"], "results": {"r²SCAN+rVV10": {"method": {"name": "r²SCAN+rVV10 supercell at one k-point, searched from several starting structures in PBEsol, corrected for its size, and set against HSE06's band edges, with the energies of the states that are stable or nearly so from a larger supercell of 114 atoms at four k-points", "program": "VASP 6.6.1 for the supercells and the alignment of the band edges, and our DFT code for the host's permittivities, gap in HSE06 and competing phases, with our own scripts for the search, the relaxations and the size correction", "known_error": "As it's run here, against 16 measured levels of s and p elements on a site (12 in Si or Ge), this method was 0.09 eV off on average, or 7% of the gap (34% at worst), where guessing mid-gap is 31% off. That passed our mark. It gave no value for 2 more. The tests of the method as it's run here weren't blind: the calculation, and our rules for which values count, were refined after results on those cases had been seen, though nothing was fitted to them. Formation energies were checked only for 8 interstitial 3d metals in Si, and were 0.43 eV (16%) from measured ones on average, and mostly too low.", "formation_energies": "They are VASP's, all lowered by 0.03 eV, which is our DFT code's difference from it on single points at a charge of −1, each with its own elements. That is because VASP's PAW files here are lighter."}, "values": {"host_band_gap_in_HSE06_eV": 1.39, "stable_charges": [1, 0, -1, -2], "transition_levels": [{"charges": "+1/0", "above_valence_band_eV": 0.18, "below_conduction_band_eV": 1.21}, {"charges": "0/-1", "above_valence_band_eV": 0.52, "below_conduction_band_eV": 0.87}, {"charges": "-1/-2", "above_valence_band_eV": 0.84, "below_conduction_band_eV": 0.55}], "formation_energy_with_fermi_level_at_valence_band_top_eV": {"+2": 3.41, "+1": 3.16, "0": 3.34, "-1": 3.86, "-2": 4.7}, "formation_energy_with_fermi_level_in_mid_gap_eV": 3.16, "growth_for_these_energies": {"favours_the_defect": "most", "chemical_potentials_from_elements_at_0_K_eV": {"Sn": -0.58, "Mo": -1.52}, "in_equilibrium_with": ["solid SnSe₂ from the Materials Project"]}, "unpaired_electrons": {"+1": 1, "0": 2, "-1": 1, "-2": 0}, "capture_of_a_carrier": {"check_of_the_relaxation_energy": {"method": "r²SCAN+rVV10 in VASP, on its own structures, corrected for each cell's size", "in_the_first_supercell_at_one_k_point_eV": 0.05, "in_114_atoms_with_four_k_points_eV": 0.06}, "charge_before": -2, "captures": "hole", "zero_phonon_line_eV": 0.84, "relaxation_energy_eV": 0.05, "mean_phonon_energy_meV": null, "huang_rhys_factor": null, "classical_barrier_to_nonradiative_capture_eV": null, "emission_peak_if_radiative_eV": 0.79, "emission_width_at_300_K_eV": 0.12}}, "bader_charges": {"method": "Bader's partition of r²SCAN+rVV10's density in our DFT code, on VASP's structures and spins, in units of e. They are usually much smaller than formal charges.", "by_the_cell's_charge": {"+1": {"guest": 1.29, "atom_that_it_replaces": 1.07, "nearest_neighbours": [{"element": "Se", "count": 6, "mean_charge": -0.55, "in_the_perfect_crystal": -0.53}]}, "0": {"guest": 1.31, "atom_that_it_replaces": 1.07, "nearest_neighbours": [{"element": "Se", "count": 6, "mean_charge": -0.58, "in_the_perfect_crystal": -0.53}]}, "−1": {"guest": 1.32, "atom_that_it_replaces": 1.07, "nearest_neighbours": [{"element": "Se", "count": 6, "mean_charge": -0.62, "in_the_perfect_crystal": -0.53}]}, "−2": {"guest": 1.34, "atom_that_it_replaces": 1.07, "nearest_neighbours": [{"element": "Se", "count": 6, "mean_charge": -0.65, "in_the_perfect_crystal": -0.53}]}}}, "second_code": {"method": "Our DFT code repeated the stable states in r²SCAN+rVV10 as single points on VASP's structures and spins, with its own PAW files and its own energies of the elements. It then searched each for a lower electronic state, with the spin free and the atoms held. The structures, the band edges, any change in a larger supercell and any hydrogen-like estimate are taken from the first calculation, so those aren't checked.", "levels_above_valence_band": {"(+1/0)": {"VASP_eV": 0.18, "dft_eV": 0.18, "difference_as_percent_of_the_gap": 0.3}, "(0/−1)": {"VASP_eV": 0.52, "dft_eV": 0.53, "difference_as_percent_of_the_gap": 0.5}, "(−1/−2)": {"VASP_eV": 0.84, "dft_eV": 0.85, "difference_as_percent_of_the_gap": 0.6}}, "formation_energy_from_the_elements_in_mid_gap": {"VASP_eV": 4.13, "dft_eV": 4.1, "difference_as_percent": -0.7}, "search_by_charge": {"+1": "It found no state more than 0.05 eV lower.", "0": "It found no state more than 0.05 eV lower.", "−1": "It found no state more than 0.05 eV lower.", "−2": "It found no state more than 0.05 eV lower."}}, "g0w0": {"method": "Our DFT code ran G₀W₀ from r²SCAN, without spin–orbit coupling, on the host's own cell, with a k-mesh of 5×5×2, and on the defect's closed shells, with the supercell's 54 sites and one k-point. A closed shell's quasiparticle gives the level with the atoms held, and our own code corrects that for the cell's size, taking its charge as a point. It also adds the change that treating the layers as dielectric slabs makes to r²SCAN+rVV10's level in that cell. VASP's energy of the relaxation that follows is added where an electron leaves, and subtracted where one arrives. A level that takes several electrons at once is the mean of its steps. These levels weren't converged in the cell's size or checked against measurements, and a d or f level can depend strongly on the functional from which G₀W₀ starts.", "host's_gap_eV": 1.3, "levels": {"(−1/−2)": {"r²SCAN+rVV10's_level_as_percent_of_HSE06's_gap": 60, "G₀W₀'s_level_above_its_valence_band_eV": 0.84, "as_percent_of_its_gap": 64, "steps": [{"from_charge": -2, "to_charge": -1, "G₀W₀'s_level_with_the_atoms_held_eV": 0.94, "r²SCAN+rVV10's_relaxation_energy_eV": 0.05, "change_in_a_larger_supercell_eV": -0.15}]}}}}, "HSE06": {"method": {"name": "HSE06 supercell at one k-point, with the atoms relaxed from where r²SCAN+rVV10 left them after a search in PBEsol, and also from where the other hybrid did, and corrected for its size, with r²SCAN+rVV10's changes of energy in a larger supercell of 114 atoms at four k-points", "program": "Our DFT code, after the semilocal runs in VASP 6.6.1, with our own scripts for the search, the relaxations and the size correction", "known_error": "As it's run here, against 18 measured levels of s and p elements on a site (13 in Si or Ge), this method was 0.08 eV off on average, or 9% of the gap (36% at worst), and mostly too high, where guessing mid-gap is 32% off. That passed our mark. The tests of the method as it's run here weren't blind: the calculation, and our rules for which values count, were refined after results on those cases had been seen, though nothing was fitted to them."}, "values": {"host_band_gap_eV": 1.41, "stable_charges": [1, 0, -1, -2], "transition_levels": [{"charges": "+1/0", "above_valence_band_eV": 0.1, "below_conduction_band_eV": 1.31}, {"charges": "0/-1", "above_valence_band_eV": 0.45, "below_conduction_band_eV": 0.97}, {"charges": "-1/-2", "above_valence_band_eV": 0.78, "below_conduction_band_eV": 0.63}], "capture_of_a_carrier": {"check_of_the_relaxation_energy": {"method": "r²SCAN+rVV10 in VASP, on its own structures, corrected for each cell's size", "in_the_first_supercell_at_one_k_point_eV": 0.05, "in_114_atoms_with_four_k_points_eV": 0.06}, "charge_before": -2, "captures": "hole", "zero_phonon_line_eV": 0.78, "relaxation_energy_eV": 0.06, "mean_phonon_energy_meV": null, "huang_rhys_factor": null, "classical_barrier_to_nonradiative_capture_eV": null, "emission_peak_if_radiative_eV": 0.73, "emission_width_at_300_K_eV": 0.13}}}, "DD-RSH-CAM": {"method": {"name": "DD-RSH-CAM supercell at one k-point, with the atoms relaxed from where r²SCAN+rVV10 left them after a search in PBEsol, and also from where the other hybrid did, and corrected for its size, with r²SCAN+rVV10's changes of energy in a larger supercell of 114 atoms at four k-points", "program": "Our DFT code, after the semilocal runs in VASP 6.6.1, with our own scripts for the search, the relaxations and the size correction", "known_error": "As it's run here, against 16 measured levels of s and p elements on a site (13 in Si or Ge), this method was 0.10 eV off on average, or 10% of the gap (42% at worst), and mostly too high, where guessing mid-gap is 31% off. That passed our mark. It gave no value for 2 more. The tests of the method as it's run here weren't blind: the calculation, and our rules for which values count, were refined after results on those cases had been seen, though nothing was fitted to them."}, "values": {"host_band_gap_eV": 1.38, "stable_charges": [1, 0, -1, -2], "transition_levels": [{"charges": "+1/0", "above_valence_band_eV": 0.11, "below_conduction_band_eV": 1.27}, {"charges": "0/-1", "above_valence_band_eV": 0.45, "below_conduction_band_eV": 0.94}, {"charges": "-1/-2", "above_valence_band_eV": 0.78, "below_conduction_band_eV": 0.61}], "capture_of_a_carrier": {"check_of_the_relaxation_energy": {"method": "r²SCAN+rVV10 in VASP, on its own structures, corrected for each cell's size", "in_the_first_supercell_at_one_k_point_eV": 0.05, "in_114_atoms_with_four_k_points_eV": 0.06}, "charge_before": -2, "captures": "hole", "zero_phonon_line_eV": 0.78, "relaxation_energy_eV": 0.04, "mean_phonon_energy_meV": null, "huang_rhys_factor": null, "classical_barrier_to_nonradiative_capture_eV": null, "emission_peak_if_radiative_eV": 0.74, "emission_width_at_300_K_eV": 0.11}}}}, "agreement": "The functionals r²SCAN+rVV10, HSE06 and DD-RSH-CAM agree that this defect can turn positive (a donor level) or negative (an acceptor level), and that it is stable at a charge of +1, 0, −1 and −2. A level counts here however deep it is, and needn't dope the crystal. Of the levels that can be compared, (+1/0) differs most: r²SCAN+rVV10, HSE06 and DD-RSH-CAM put it 13%, 7% and 8% of the way up their gaps, and differ by 6% of the gap. These results aren't independent: the hybrids start from r²SCAN+rVV10's structures and spins, or from each other's, and try no other charge, and r²SCAN+rVV10 takes HSE06's band edges.", "formation_energy_from_the_elements_in_mid_gap": {"about": "The guest comes from its element at 0 K, and any atom that it replaces returns to its own, so no compound limits their chemical potentials. The Fermi level is in the middle of HSE06's gap, and each method has its own lowest charge there. The elements have r²SCAN's structures and magnetic orders in each method, but for weak moments and moves worth under 0.05 eV, and any change that r²SCAN found in a larger supercell is added in each. Unless it's noted otherwise, the r²SCAN and rev-vdW-DF2 values are VASP's, shifted by our DFT code's difference from it on single points in r²SCAN. The HSE06 value comes from the same code and supercells as its levels, with no dispersion forces. The rev-vdW-DF2 value comes from single points in VASP on r²SCAN's structures and spins, at each charge within 0.5 eV of the lowest in r²SCAN. HSE06's and rev-vdW-DF2's formation energies haven't been checked against measurements. HSE06's value rests on elemental Mo, and a hybrid is poorly suited to a metal with partly filled d bands.", "r²SCAN+rVV10": {"program": "VASP, shifted towards our DFT code", "charge": -1, "energy_eV": 4.1}, "HSE06": {"program": "our DFT code", "charge": -1, "energy_eV": 4.2, "by_charge_with_fermi_level_at_valence_band_top_eV": {"+1": 4.36, "0": 4.46, "−1": 4.91, "−2": 5.69}}, "rev-vdW-DF2": {"program": "VASP, shifted towards our DFT code", "charge": -1, "energy_eV": 4.01}, "agreement": {"on_the_sign": "they agree", "spread_eV": 0.19, "spread_as_percent_of_the_mean_size": 5}}, "explaining_quantities": {"about": "These are for the first supercell, and the charges that came out stable, except those whose energy is only an estimate. Each functional relaxes from the last one's structure, and stops once it's predicted to gain under 8 meV more (16 in r²SCAN, after its first step), so distances may be a few hundredths of an Å off its own minimum, or still the last one's. One k-point can split bonds that should be equal, by as much as 6% for a soft centre in a narrow gap, and so a splitting of that size doesn't show a real distortion. A guest's move off its site may be false too. Orbitals are Kohn–Sham ones at the supercell's one k-point, which misses the band edges, and count from that functional's own valence-band top with no correction for the cell's charge, so they aren't transition levels. The nearest atoms needn't all be bonded.", "host_band_edges_on_r²SCAN+rVV10's_structure_with_the_mean_potentials_aligned": {"r²SCAN+rVV10": {"valence_band_top_eV": 0.0, "conduction_band_bottom_eV": 0.98}, "HSE06": {"valence_band_top_eV": -0.24, "conduction_band_bottom_eV": 1.15}}, "host_static_permittivity_in_r²SCAN_principal_values": [6.8, 16.4, 16.4], "r²SCAN+rVV10": {"moments_and_shares": "within VASP's atomic spheres", "nearest_atoms_of_the_replaced_atom_Å": {"Se": [2.52, 2.52, 2.53, 2.53, 2.53, 2.53]}, "by_charge": {"+1": {"nearest_atoms_Å": {"Se": [2.65, 2.65, 2.65, 2.66, 2.68, 2.68]}, "guest_off_its_site_Å": 0.07, "largest_move_of_a_host_atom_Å": 0.19, "the_cell's_moment_μB": 1, "moment_on_the_guest_μB": 0.0, "highest_filled_orbital": {"eV": -0.3, "percent_on_the_guest": 0}, "lowest_empty_orbital": {"eV": -0.09, "percent_on_the_guest": 1}}, "0": {"nearest_atoms_Å": {"Se": [2.64, 2.64, 2.65, 2.65, 2.66, 2.66]}, "guest_off_its_site_Å": 0.06, "largest_move_of_a_host_atom_Å": 0.16, "the_cell's_moment_μB": 2, "moment_on_the_guest_μB": 0.0, "highest_filled_orbital": {"eV": -0.09, "percent_on_the_guest": 2}, "lowest_empty_orbital": {"eV": 0.32, "percent_on_the_guest": 1}}, "-1": {"nearest_atoms_Å": {"Se": [2.62, 2.62, 2.63, 2.63, 2.68, 2.68]}, "guest_off_its_site_Å": 0.1, "largest_move_of_a_host_atom_Å": 0.15, "the_cell's_moment_μB": 1, "moment_on_the_guest_μB": 0.01, "highest_filled_orbital": {"eV": 0.39, "percent_on_the_guest": 1}, "lowest_empty_orbital": {"eV": 0.7, "percent_on_the_guest": 2}}, "-2": {"nearest_atoms_Å": {"Se": [2.62, 2.63, 2.63, 2.63, 2.66, 2.66]}, "guest_off_its_site_Å": 0.07, "largest_move_of_a_host_atom_Å": 0.15, "the_cell's_moment_μB": 0, "highest_filled_orbital": {"eV": 0.68, "percent_on_the_guest": 2}, "lowest_empty_orbital": {"eV": 1.24, "percent_on_the_guest": 0}}}}, "HSE06": {"moments_and_shares": "Hirshfeld's and Voronoi's, in our DFT code", "nearest_atoms_of_the_replaced_atom_Å": {"Se": [2.51, 2.51, 2.51, 2.51, 2.52, 2.52]}, "by_charge": {"+1": {"nearest_atoms_Å": {"Se": [2.64, 2.64, 2.65, 2.65, 2.67, 2.67]}, "guest_off_its_site_Å": 0.07, "largest_move_of_a_host_atom_Å": 0.19, "the_cell's_moment_μB": 1, "moment_on_the_guest_μB": 0.03, "highest_filled_orbital": {"eV": -0.32, "percent_on_the_guest": 0}, "lowest_empty_orbital": {"eV": 0.3, "percent_on_the_guest": 3}}, "0": {"nearest_atoms_Å": {"Se": [2.63, 2.64, 2.64, 2.64, 2.66, 2.66]}, "guest_off_its_site_Å": 0.06, "largest_move_of_a_host_atom_Å": 0.17, "the_cell's_moment_μB": 2, "moment_on_the_guest_μB": 0.05, "highest_filled_orbital": {"eV": -0.17, "percent_on_the_guest": 3}, "lowest_empty_orbital": {"eV": 0.72, "percent_on_the_guest": 3}}, "-1": {"nearest_atoms_Å": {"Se": [2.61, 2.61, 2.62, 2.62, 2.68, 2.68]}, "guest_off_its_site_Å": 0.1, "largest_move_of_a_host_atom_Å": 0.16, "the_cell's_moment_μB": 1, "moment_on_the_guest_μB": 0.03, "highest_filled_orbital": {"eV": 0.35, "percent_on_the_guest": 3}, "lowest_empty_orbital": {"eV": 1.16, "percent_on_the_guest": 3}}, "-2": {"nearest_atoms_Å": {"Se": [2.62, 2.62, 2.62, 2.62, 2.64, 2.64]}, "guest_off_its_site_Å": 0.07, "largest_move_of_a_host_atom_Å": 0.15, "the_cell's_moment_μB": 0, "highest_filled_orbital": {"eV": 0.74, "percent_on_the_guest": 3}, "lowest_empty_orbital": {"eV": 1.6, "percent_on_the_guest": 0}}}}, "DD-RSH-CAM": {"moments_and_shares": "Hirshfeld's and Voronoi's, in our DFT code", "nearest_atoms_of_the_replaced_atom_Å": {"Se": [2.51, 2.51, 2.52, 2.52, 2.52, 2.52]}, "by_charge": {"+1": {"nearest_atoms_Å": {"Se": [2.65, 2.65, 2.66, 2.66, 2.68, 2.68]}, "guest_off_its_site_Å": 0.07, "largest_move_of_a_host_atom_Å": 0.19, "the_cell's_moment_μB": 1, "moment_on_the_guest_μB": 0.03, "highest_filled_orbital": {"eV": -0.3, "percent_on_the_guest": 0}, "lowest_empty_orbital": {"eV": 0.33, "percent_on_the_guest": 3}}, "0": {"nearest_atoms_Å": {"Se": [2.64, 2.64, 2.65, 2.65, 2.66, 2.66]}, "guest_off_its_site_Å": 0.06, "largest_move_of_a_host_atom_Å": 0.18, "the_cell's_moment_μB": 2, "moment_on_the_guest_μB": 0.05, "highest_filled_orbital": {"eV": -0.16, "percent_on_the_guest": 2}, "lowest_empty_orbital": {"eV": 0.73, "percent_on_the_guest": 3}}, "-1": {"nearest_atoms_Å": {"Se": [2.62, 2.62, 2.63, 2.63, 2.68, 2.68]}, "guest_off_its_site_Å": 0.1, "largest_move_of_a_host_atom_Å": 0.17, "the_cell's_moment_μB": 1, "moment_on_the_guest_μB": 0.03, "highest_filled_orbital": {"eV": 0.33, "percent_on_the_guest": 3}, "lowest_empty_orbital": {"eV": 1.15, "percent_on_the_guest": 3}}, "-2": {"nearest_atoms_Å": {"Se": [2.62, 2.63, 2.63, 2.63, 2.65, 2.65]}, "guest_off_its_site_Å": 0.06, "largest_move_of_a_host_atom_Å": 0.16, "the_cell's_moment_μB": 0, "highest_filled_orbital": {"eV": 0.64, "percent_on_the_guest": 2}, "lowest_empty_orbital": {"eV": 1.6, "percent_on_the_guest": 0}}}}}, "structure": {"host": {"relaxed_in": "r²SCAN+rVV10", "relaxed_by": "our DFT code", "cell": {"a": 3.305, "c": 13.093}, "sites": [["Mo", "2c", "1/3", "2/3", 0.25], ["Se", "4f", "1/3", "2/3", 0.6234]], "starting_structure": "a calculated one from the Materials Project"}, "defect_in_r²SCAN+rVV10": {"supercell_vectors_Å": [[9.916, 0.0, 0.0], [4.958, 8.588, 0.0], [0.0, 0.0, 13.093]], "the_16_nearest_atoms_from_the_guest_by_charge_Å": {"+1": [["Se", -0.09, 2.04, 1.68], ["Se", -0.09, 2.04, -1.69], ["Se", 1.72, -1.11, 1.68], ["Se", 1.72, -1.11, -1.69], ["Se", -1.81, -1.06, 1.67], ["Se", -1.81, -1.06, -1.68], ["Mo", 3.35, -0.08, -0.01], ["Mo", 1.61, 2.94, -0.01], ["Mo", -3.46, -0.06, -0.01], ["Mo", -1.78, -2.99, -0.01], ["Mo", -1.78, 2.99, -0.01], ["Mo", 1.7, -3.05, -0.01], ["Se", 3.23, 1.86, 1.63], ["Se", 3.23, 1.86, -1.64], ["Se", -3.35, 1.86, 1.64], ["Se", -3.35, 1.86, -1.66]], "0": [["Se", -0.06, 2.03, 1.69], ["Se", -0.06, 2.03, -1.69], ["Se", 1.73, -1.08, -1.68], ["Se", 1.73, -1.08, 1.68], ["Se", -1.79, -1.05, 1.67], ["Se", -1.79, -1.05, -1.67], ["Mo", 1.63, 2.96, 0.0], ["Mo", 3.39, -0.09, 0.0], ["Mo", -1.74, 2.95, 0.0], ["Mo", 1.69, -3.0, 0.0], ["Mo", -3.46, -0.06, 0.0], ["Mo", -1.76, -2.99, 0.0], ["Se", 3.24, 1.86, 1.63], ["Se", 3.24, 1.86, -1.63], ["Se", -3.34, 1.87, 1.64], ["Se", -3.34, 1.87, -1.64]], "-1": [["Se", -0.11, 2.0, 1.69], ["Se", -0.11, 2.0, -1.7], ["Se", 1.68, -1.11, -1.7], ["Se", 1.69, -1.11, 1.69], ["Se", -1.82, -1.07, 1.65], ["Se", -1.82, -1.06, -1.66], ["Mo", 1.6, 2.9, 0.0], ["Mo", 3.31, -0.07, 0.0], ["Mo", -1.78, 2.93, 0.0], ["Mo", 1.67, -3.01, 0.0], ["Mo", -3.49, -0.06, 0.0], ["Mo", -1.81, -3.0, 0.0], ["Se", 3.22, 1.86, 1.64], ["Se", 3.22, 1.86, -1.64], ["Se", -0.08, -3.86, 1.64], ["Se", -0.08, -3.86, -1.64]], "-2": [["Se", -0.08, 2.01, 1.69], ["Se", 1.7, -1.08, -1.69], ["Se", 1.7, -1.08, 1.69], ["Se", -0.08, 2.01, -1.7], ["Se", -1.79, -1.04, -1.67], ["Se", -1.79, -1.04, 1.66], ["Mo", 1.61, 2.93, -0.01], ["Mo", 3.35, -0.08, 0.0], ["Mo", -1.74, 2.92, -0.01], ["Mo", 1.65, -2.98, 0.0], ["Mo", -3.47, -0.05, -0.01], ["Mo", -1.77, -2.99, 0.0], ["Se", 3.23, 1.86, 1.63], ["Se", 3.23, 1.86, -1.64], ["Se", -3.36, 1.88, 1.64], ["Se", -3.36, 1.88, -1.65]]}}}, "notes": {"on all the methods": ["Charges from +2 to −2 were calculated, in a supercell of 54 atoms whose images lie 9.9 Å apart. There, at one mean-value k-point, away from Γ, VASP relaxed 39 defect structures with PBEsol, and then, with r²SCAN+rVV10, the best at each charge that the defect held. A relaxation stops, often at its first step in the second functional, once it is predicted to gain under 4 meV more in the first or 8 meV in the second (16 after its first step), and that gain is counted. One that runs out of steps may have up to 50 meV left. The size correction (after Kumagai and Oba) uses a static permittivity of 6.8 to 16.4 by axis. That correction takes the crystal as uniform, and served for the search's comparisons of sites, structures and spins in PBEsol and r²SCAN+rVV10, and for relaxation energies. For the formation energies and levels it was then replaced, in each functional and supercell, by a like correction for a Gaussian charge in a stack of dielectric slabs, one for each layer, with 0.6 Å of vacuum between them and the same overall permittivities. That includes a dipole across the nearest gap between layers, whose size was matched to the far atoms' potentials. None of the tests against measurements used the slabs. Of the structures in PBEsol, 20 began from random distortions, at charges of +2, +1, 0, −1 and −2. Where PBEsol left other forms near the best there, the lowest few were relaxed in r²SCAN+rVV10 too. That stage found no clearly lower state that is counted.", "Each layer's mean position in its plane was held, since in a supercell one defect can make whole layers slide, as it couldn't in a large crystal.", "An electron that might trap itself beside it wasn't sought.", "Only the nearest neighbours are listed, so longer bonds may be left out.", "Every value leaves out spin–orbit coupling, which in r²SCAN+rVV10 hardly changes the host's gap.", "The host was relaxed with its symmetry kept. On a coarser k-mesh that both codes took, VASP's gap with the supercell's PAW files differs from our DFT code's in HSE06 by −0.001 eV (−0.1%), and in DD-RSH-CAM by +0.014 eV (+1.0%).", "DD-RSH-CAM's share of exact exchange comes from the electronic permittivity in r²SCAN, and wasn't made self-consistent. Fitted to the screening in the random-phase approximation on r²SCAN's bands, its inverse range is 1.35 Å⁻¹.", "The search can still miss a lower structure. In 91 settled defects of a random sample, twelve further random starting structures at each charge that they held lowered the least energy at some Fermi level by over 0.1 eV in 11, in r²SCAN's first supercell. The median of those falls was 0.4 eV (17% of the gap), and the largest 1.9 eV. Counting unstable charges too, 27 of 424 states fell by over 0.1 eV. This record's values include no such further random structures.", "To scale any error here, 0.1 eV is 7.2% of this crystal's gap in HSE06. The tests and other runs of ours that the methods' notes cite mostly used earlier builds of the programs."], "on r²SCAN+rVV10": ["Aligned by the mean electrostatic potential, HSE06's valence-band top lies 0.24 eV below r²SCAN+rVV10's, and its conduction-band bottom 0.18 eV above r²SCAN+rVV10's, whose gap is 0.98 eV with the supercell's settings. Unless it is said below, a deep level stays put while those edges move, so its depth changes by that edge's shift.", "With r²SCAN+rVV10, VASP also relaxed the states that are stable or nearly so in a larger supercell, of 114 atoms whose images lie 14.4 Å apart, and corrected them likewise. That changed their energies by −0.07 eV at +1, −0.05 eV at 0, −0.14 eV at −1 and −0.29 eV at −2. In that cell they and the perfect crystal were last relaxed with four k-points in place of one, which by itself changed their energies by up to 0.03 eV. One more state was run in that cell, but at a charge of +2, a carrier that was held in the first cell didn't stay localised there by our test, which can be too strict, so its energy is less sure. The results include those changes, while the structures and the relaxation that follows a capture are the first cell's. Any other charge takes the change of the nearest one that was repeated. Counting from the valence-band top, the first cell alone gave (+1/0) at 0.16 eV; (0/−1) at 0.62 eV; (−1/−2) at 0.99 eV. A still larger cell might move (−1/−2) and the formation energy by up to as much again, either way.", "At a charge of 0, with two unpaired electrons and 72% of the atoms' spin on four Mo, it has 6 Se at 2.65 Å, where Mo had 6 Se at 2.53 Å. At a charge of −1, with one unpaired electron and 63% of the atoms' spin on two Mo, it has 6 Se at 2.62 to 2.68 Å, where Mo had 6 Se at 2.53 Å. At a charge of +1, with one unpaired electron and 66% of the atoms' spin on three Mo, it has 6 Se at 2.65 to 2.68 Å, where Mo had 6 Se at 2.53 Å. At a charge of −2, it has 6 Se at 2.62 to 2.66 Å, where Mo had 6 Se at 2.53 Å.", "At a charge of −2 the defect can capture a hole from the valence-band top, which frees 0.84 eV. The atoms then move, by 1.1 amu^½ Å in mass-weighted distance, and give 0.05 eV to phonons, so the emission peaks at 0.79 eV. They relax too little within the cell for the phonons' energy to be told from noise, but by a classical estimate the band is 0.12 eV wide at half its height at 300 K. As it came, that energy is 21 meV, for a Huang–Rhys factor of 2.4, which is only for information. The two states' parabolas cross 3.1 eV up, which is the classical barrier to capture without light. Any error in HSE06's gap passes into these energies. With so little relaxation the barrier can't be told from noise either. In our tests of an earlier version of this method in GaN, emission peaks were 0.15 to 0.9 eV too low, or 4 to 26% of its gap.", "At a charge of +2, where it isn't stable, the last carriers may be the band's own, which only so small a cell holds near the defect. The level (+1/0) lies inside r²SCAN's own valence band, and would leave the gap if it moved with that edge to HSE06's.", "The chemical potentials rest on energies at 0 K in r²SCAN+rVV10, by our DFT code, of the elements, the host and any competing phases, each relaxed within its symmetry and searched for lower magnetic states in small cells. Those phases were picked from lists of known and predicted crystals by earlier calculations and learned potentials' estimates, so one may have been missed. Unmeasured cells that seem to be only the host with a little of the guest weren't counted.", "The formation energy depends only on the difference between the two chemical potentials, and other pairs may give the same."], "on HSE06": ["Our DFT code then relaxed the perfect cell and six of the defect's structures in HSE06, on the same lattice but without dispersion forces. The perfect cell's atoms moved by up to 0.02 Å, which gained 0.16 eV, and the defect's structures were given the same moves beforehand. The valence-band top and the gap of 1.41 eV are HSE06's by our DFT code for the crystal's own cell, whose atoms were relaxed likewise, but on a k-mesh and with its symmetry kept. That widened the gap by 0.02 eV.", "At each structure's end our DFT code searched for a lower electronic state, with the net spin free. The atoms were held in that search, so it can miss a state that is lower only once they have moved. At a charge of +2 it found a state 0.09 eV lower, with a net moment of 2.0 μB, which isn't counted, since a carrier is in a band or a wide orbital there, which gains too much by exchange with itself in so small a cell.", "At a charge of −2 the defect was also relaxed from the structure and spin that it has in DD-RSH-CAM, which gave no clearly lower state that it holds tightly.", "With r²SCAN+rVV10, VASP also relaxed the states that are stable or nearly so in a larger supercell, of 114 atoms whose images lie 14.4 Å apart, and corrected them likewise. That changed their energies by −0.07 eV at +1, −0.05 eV at 0, −0.14 eV at −1 and −0.29 eV at −2. In that cell they and the perfect crystal were last relaxed with four k-points in place of one, which by itself changed their energies by up to 0.03 eV. One more state was run in that cell, but at a charge of +2, a carrier that was held in the first cell didn't stay localised there by our test, which can be too strict, so its energy is less sure. HSE06 wasn't run in that cell, and its energies at those charges are given the same changes. A still larger cell might move a level by up to as much again, either way. Any other charge takes the change of the nearest one that was repeated.", "As the Fermi level rises through the gap, the defect's charge goes from +1 to 0, then −1, then −2. (+1/0) lies 0.10 eV above the valence-band top and 1.31 eV below the conduction-band bottom. (0/−1) lies 0.45 eV above the valence-band top and 0.97 eV below the conduction-band bottom. (−1/−2) lies 0.78 eV above the valence-band top and 0.63 eV below the conduction-band bottom.", "Counting from the valence-band top, the study from r²SCAN+rVV10's energies, in HSE06's gap of 1.39 eV on r²SCAN's structure, has (+1/0) at 0.18 eV; (0/−1) at 0.52 eV; (−1/−2) at 0.84 eV.", "At a charge of 0, with two unpaired electrons and 68% of the atoms' spin on four Mo, it has 6 Se at 2.64 Å, where Mo had 6 Se at 2.51 Å. At a charge of +1, with one unpaired electron and 84% of the atoms' spin on six Mo, it has 6 Se at 2.64 to 2.67 Å, where Mo had 6 Se at 2.51 Å. At a charge of −1, with one unpaired electron and 52% of the atoms' spin on two Mo, it has 6 Se at 2.61 to 2.68 Å, where Mo had 6 Se at 2.51 Å. At a charge of −2, it has 6 Se at 2.62 to 2.64 Å, where Mo had 6 Se at 2.51 Å.", "The defect's own relaxation in HSE06 gained 0.03 eV at +2, 0.01 eV at +1, 0.01 eV at 0, 0.01 eV at −1 and 0.01 eV at −2.", "At a charge of −2 the defect can capture a hole from the valence-band top, which frees 0.78 eV. The atoms then move, by 1.2 amu^½ Å in mass-weighted distance, and give 0.06 eV to phonons, so the emission peaks at 0.73 eV. They relax too little within the cell for the phonons' energy to be told from noise, but by a classical estimate the band is 0.13 eV wide at half its height at 300 K. As it came, that energy is 24 meV, for a Huang–Rhys factor of 2.5, which is only for information. The two states' parabolas cross 2.3 eV up, which is the classical barrier to capture without light. Any error in HSE06's gap passes into these energies. With so little relaxation the barrier can't be told from noise either. This hybrid's light, as it's calculated here, wasn't checked against measurement.", "The level (+1/0) lies so near the valence-band top that the charge +1 may not be stable."], "on DD-RSH-CAM": ["Our DFT code then relaxed the perfect cell and six of the defect's structures in DD-RSH-CAM, on the same lattice but without dispersion forces. The perfect cell's atoms moved by up to 0.02 Å, which gained 0.14 eV, and the defect's structures were given the same moves beforehand. The valence-band top and the gap of 1.38 eV are DD-RSH-CAM's by our DFT code for the crystal's own cell, whose atoms were relaxed likewise, but on a k-mesh and with its symmetry kept. That widened the gap by 0.02 eV. DD-RSH-CAM's share of exact exchange falls from 100% at short range to 8% at long range, which is the inverse of the crystal's electronic permittivity, and is half way between at 0.4 Å. Where a band edge is made of d levels whose shell isn't full, DD-RSH-CAM's gap can be far too wide: by 1 to 3 eV in the monoxides from MnO to NiO (Liu et al., 2020, J. Phys.: Condens. Matter 32, 015502). In our tests it is 0.7 eV too wide in TiO₂, whose shell is empty, and in LiCoO₂, whose cobalt has no moment, it is 6.5 eV where HSE06 gives 4.2.", "At each structure's end our DFT code searched for a lower electronic state, with the net spin free. The atoms were held in that search, so it can miss a state that is lower only once they have moved. At a charge of +2 it found a state 0.10 eV lower, with a net moment of 2.0 μB, which isn't counted, since a carrier is in a band or a wide orbital there, which gains too much by exchange with itself in so small a cell. At a charge of −2 the state that counts is that search's, with opposed moments and no net spin, and lies 0.03 eV below the state with no net spin from which the search began, which is part of its gain on relaxing.", "At a charge of −2 the defect was also relaxed from the structure and spin that it has in HSE06, which gave no clearly lower state that it holds tightly.", "With r²SCAN+rVV10, VASP also relaxed the states that are stable or nearly so in a larger supercell, of 114 atoms whose images lie 14.4 Å apart, and corrected them likewise. That changed their energies by −0.07 eV at +1, −0.05 eV at 0, −0.14 eV at −1 and −0.29 eV at −2. In that cell they and the perfect crystal were last relaxed with four k-points in place of one, which by itself changed their energies by up to 0.03 eV. One more state was run in that cell, but at a charge of +2, a carrier that was held in the first cell didn't stay localised there by our test, which can be too strict, so its energy is less sure. DD-RSH-CAM wasn't run in that cell, and its energies at those charges are given the same changes. A still larger cell might move a level by up to as much again, either way. Any other charge takes the change of the nearest one that was repeated.", "As the Fermi level rises through the gap, the defect's charge goes from +1 to 0, then −1, then −2. (+1/0) lies 0.11 eV above the valence-band top and 1.27 eV below the conduction-band bottom. (0/−1) lies 0.45 eV above the valence-band top and 0.94 eV below the conduction-band bottom. (−1/−2) lies 0.78 eV above the valence-band top and 0.61 eV below the conduction-band bottom.", "Counting from the valence-band top, the study from r²SCAN+rVV10's energies, in HSE06's gap of 1.4 eV, has (+1/0) at 0.18 eV; (0/−1) at 0.52 eV; (−1/−2) at 0.84 eV. That puts (+1/0) 1.21 eV, (0/−1) 0.87 eV and (−1/−2) 0.55 eV below HSE06's conduction-band bottom.", "At a charge of 0, with two unpaired electrons and 72% of the atoms' spin on four Mo, it has 6 Se at 2.65 Å, where Mo had 6 Se at 2.51 Å. At a charge of +1, with one unpaired electron and 84% of the atoms' spin on six Mo, it has 6 Se at 2.65 to 2.68 Å, where Mo had 6 Se at 2.51 Å. At a charge of −1, with one unpaired electron and 84% of the atoms' spin on five Mo, it has 6 Se at 2.62 to 2.68 Å, where Mo had 6 Se at 2.51 Å. At a charge of −2, it has 6 Se at 2.63 Å, where Mo had 6 Se at 2.51 Å.", "The defect's own relaxation in DD-RSH-CAM gained 0.02 eV at +2, 0.02 eV at +1, 0.01 eV at 0, 0.01 eV at −1 and 0.04 eV at −2.", "At a charge of −2 the defect can capture a hole from the valence-band top, which frees 0.78 eV. The atoms then move, by 1.2 amu^½ Å in mass-weighted distance, and give 0.04 eV to phonons, so the emission peaks at 0.74 eV. They relax too little within the cell for the phonons' energy to be told from noise, but by a classical estimate the band is 0.11 eV wide at half its height at 300 K. As it came, that energy is 24 meV, for a Huang–Rhys factor of 1.6, which is only for information. The two states' parabolas cross 3.4 eV up, which is the classical barrier to capture without light. Any error in DD-RSH-CAM's gap passes into these energies. With so little relaxation the barrier can't be told from noise either. This hybrid's light, as it's calculated here, wasn't checked against measurement.", "The level (+1/0) lies so near the valence-band top that the charge +1 may not be stable."]}, "run_times": ["HSE06 single point, with a search for lower states, in our DFT code (54 atoms): 351 s on 8 vCPUs (AMD EPYC).", "HSE06 relaxation, with a search for lower states, in our DFT code, 7 runs (54 atoms): 194 to 6,367 s each on 8 vCPUs (AMD EPYC, Intel Xeon).", "HSE06 band edges of the host in our DFT code (6 atoms): 7 s on 16 vCPUs (AMD EPYC).", "HSE06 relaxation of the host's own cell in our DFT code (6 atoms): 10 s on 8 vCPUs (AMD EPYC).", "HSE06 band edges of the host in our DFT code (6 atoms): 25 s on 8 vCPUs (Intel Xeon).", "DD-RSH-CAM single point, with a search for lower states, in our DFT code (54 atoms): 367 s on 8 vCPUs (AMD EPYC).", "DD-RSH-CAM relaxation, with a search for lower states, in our DFT code, 7 runs (54 atoms): 278 to 4,191 s each on 8 vCPUs (AMD EPYC, Intel Xeon).", "DD-RSH-CAM band edges of the host in our DFT code (6 atoms): 7 s on 16 vCPUs (AMD EPYC).", "DD-RSH-CAM relaxation of the host's own cell in our DFT code (6 atoms): 13 s on 8 vCPUs (AMD EPYC).", "DD-RSH-CAM band edges of the host in our DFT code (6 atoms): 30 s on 8 vCPUs (Intel Xeon).", "HSE06 single point, with a search for lower states, in our DFT code (54 atoms): 33 s on one H100.", "DD-RSH-CAM single point, with a search for lower states, in our DFT code (54 atoms): 38 s on one H100.", "HSE06 single point of a reference in our DFT code, 2 runs (1 to 2 atoms): 11 to 12 s each on 8 vCPUs (AMD EPYC).", "r²SCAN+rVV10 single point, with a search for lower states, in our DFT code, 5 runs (54 atoms): 124 to 692 s each on 8 vCPUs (AMD EPYC, Intel Xeon).", "r²SCAN+rVV10 single point of a reference in our DFT code, 2 runs (1 to 2 atoms): 4 to 5 s each on 8 vCPUs (AMD EPYC, Intel Xeon).", "G₀W₀ of the host in our DFT code (6 atoms): 16 s on 16 vCPUs (AMD EPYC).", "G₀W₀ of a doped supercell in our DFT code (54 atoms): 83 s on 16 vCPUs (Intel Xeon)."]}